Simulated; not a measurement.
{"formula": "YCu3P2", "space_group": "C2/m", "property": "Bader charges", "method": {"name": "r²SCAN, with Bader's analysis of the density", "program": "our DFT code", "known_error": "In our tests on over 100 crystals, our DFT code's and VASP's mean charges of an element differed by 0.01 e in the median, and by about 0.3 e at most, in perchlorates, where our DFT code's match a calculation with all the electrons."}, "notes": ["Sites are numbered by element in the order of the structure's list, and are given only where an element's atoms differ by 0.05 e or more.", "A Bader charge is not an oxidation state: in a salt it's usually smaller, and in an alloy it also counts how the atoms share the space.", "Our own script averages the atoms' charges, and gives any maximum of the density on a bond between two like atoms of a non-metal or metalloid to those atoms.", "Electrons between the atoms, as in an electride, count as an atom's unless the density has a maximum there."], "structure": {"cell": {"a": 14.921, "b": 3.936, "c": 7.393, "beta": 120.34}, "sites": [["Y", "4i", 0.1397, 0, 0.0234], ["Cu", "4i", 0.0756, 0, 0.3842], ["Cu", "4i", 0.3113, 0, 0.5856], ["Cu", "4i", 0.3964, 0, 0.3599], ["P", "4i", 0.2095, 0, 0.7284], ["P", "4i", 0.4941, 0, 0.7774]], "relaxed_in": "r²SCAN", "starting_structure": "a calculated one from the Alexandria database"}, "values": {"mean_charges_e": {"Y": 1.81, "Cu": 0.14, "P": -1.11}, "charges_of_unlike_sites_e": {"Cu1": 0.12, "Cu2": 0.11, "Cu3": 0.19, "P1": -1.17, "P2": -1.06}, "mean_basin_volumes_Å3": {"Y": 15.1, "Cu": 12.5, "P": 20.5}}, "ground_state": {"method": "r²SCAN", "program": "our DFT code", "energy_above_hull_meV_per_atom": 59, "magnetic_order": "none"}, "run_times": {"this_property": ["Our DFT code, r²SCAN single point with Bader charges (12 atoms, 512 k-points): 32 s on 16 vCPUs (Intel Xeon)."]}}